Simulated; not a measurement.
{"formula": "Pb2O(CO3)", "space_group": "P2_12_12_1", "property": "vacancy", "of": {"defect": "Pb vacancy", "site": ["Pb", "4a", 0.0454, 0.2393, 0.6536], "charge": 0}, "method": {"name": "r²SCAN supercell, relaxed in a fixed cell", "program": "dft", "known_error": "In 25 pure metals the vacancy's energy was 0.3 eV from the measured one on average and up to 1.1 eV off, and five vacancies other than O's in compounds with a gap were 0.2 to 1.1 eV too low; no alloy or metallic compound was checked, and of magnetic compounds only two oxides, whose O vacancies were 0.3 and 0.9 eV too high."}, "notes": ["It is in a supercell of 84 atoms that repeats every 10.6 Å.", "In the compound the chemical potential of Pb is at most its element's, and wherever it is lower, the vacancy costs less by as much.", "Only the neutral defect was calculated, though in a crystal with a gap a charged one may cost less.", "An element's sites are numbered in the order in which the structure lists them.", "The values leave out spin–orbit coupling.", "The remaining notes are on the crystal's structure and ground state.", "The gap in r²SCAN is typically 20 to 30% too narrow, by our tests.", "With spin–orbit coupling a gap in r²SCAN is usually too narrow, so it needn't be nearer the real one than the gap without."], "values": {"formation_energy_with_its_atom_put_in_its_element_eV": 4.51, "element_as": "fcc Pb (space group Fm-3m)", "change_of_net_moment_muB": 0.0}, "structure": {"cell": {"a": 5.154, "b": 9.412, "c": 9.29}, "sites": [["Pb", "4a", 0.0116, 0.0479, 0.0745], ["Pb", "4a", 0.0454, 0.2393, 0.6536], ["C", "4a", 0.0093, 0.5037, 0.1069], ["O", "4a", 0.0159, 0.4933, 0.9676], ["O", "4a", 0.0429, 0.8172, 0.0683], ["O", "4a", 0.2072, 0.9997, 0.3264], ["O", "4a", 0.2237, 0.517, 0.1768]], "relaxed_in": "r²SCAN", "starting_structure": "a measured one from the Crystallography Open Database"}, "ground_state": {"method": "r²SCAN", "program": "dft", "energy_above_hull_meV_per_atom": 0, "magnetic_order": "none"}, "notes_on_the_results": {"notes": ["Of the sites that DFT relaxed, the cheapest is Pb2. With no atom moved, it would take 6.68 eV in a run without spin, and perhaps far less with spin. In the unrelaxed cell, electrons or holes crowd the bands, for which our own rough estimate has taken 0.10 eV off. Without such corrections, relaxing gains 2.27 eV.", "Relaxing moves the nearest atoms: 4 O by between 0.29 Å inwards and 0.36 Å outwards. That counts only the distance from the site, and the whole move is up to 1.14 Å. The distances that shorten by 0.4 Å or more, to under 3.6 Å, are 1 O–O from 3.14 to 1.48 Å, 1 O–Pb from 3.18 to 2.45 Å, 1 O–Pb from 3.18 to 2.57 Å, 1 O–Pb from 3.02 to 2.58 Å, 1 C–Pb from 3.77 to 3.30 Å, 1 O–Pb from 4.59 to 3.19 Å and 2 more, which may include new bonds. One further Pb atom moves by 0.7 Å.", "The crystal's gap in r²SCAN is 3.88 eV, and the vacancy leaves 2.0 electrons in it, about 0.3 eV above the valence band, and 2.0 empty states in it, about 3.5 eV above the valence band. Further filled levels lie up to about 0.2 eV above the valence band.", "A learned potential (PET-OMat) gave DFT its first guesses. It also pushed the atoms around this vacancy to look for other minima, and the lowest that it reached in that way led DFT to the form that counts. Such a search can miss a still lower one. Eight further starting structures for DFT had a new bond between two of the vacancy's anions. Those gave no clearly lower form. Also relaxed: Pb2 from the undistorted crystal, 0.11 eV higher (its largest move is O's 2.35 Å and its shortest new contact is O–Pb at 2.00 Å); Pb1 from a pushed guess, 0.21 eV higher (its largest move is O's 1.83 Å and its shortest new contact is O–O at 1.45 Å); Pb2 from a starting structure with bonded anions, 0.47 eV higher (its largest move is O's 2.40 Å and its shortest new contact is O–O at 1.44 Å); Pb1 from its first guess, 0.51 eV higher; Pb1 from a starting structure with bonded anions, 0.58 eV higher; Pb2 from its first guess, 0.62 eV higher; Pb2 from a starting structure with bonded anions, 0.93 eV higher; Pb2 from a starting structure with bonded anions, 1.18 eV higher."]}, "run_times": {"this_property": ["The learned potential PET-OMat, relaxations of a supercell with a vacancy (83 atoms, 2 defect positions): 4.8 min on 16 vCPUs (AMD EPYC).", "r²SCAN relaxation in a fixed cell, 15 runs (8 k-points): from 78 s (83 atoms, 13 steps) to 6.6 min (83 atoms, 21 steps) on 16 vCPUs, summing to 39 min.", "r²SCAN single point, 32 runs (83 atoms): from 20 s (12 k-points) to 95 s (8 k-points, spin-polarised) on 16 vCPUs, summing to 34 min.", "r²SCAN single point, 2 runs (28 atoms): 46 s (24 k-points) and 62 s (36 k-points) on 4 vCPUs (Intel Xeon).", "Together these used 21 vCPU-hours.", "Its runs, timed or not, include those on the perfect crystal, but not any shared ones behind its element's energy."]}}